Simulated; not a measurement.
{"formula": "Zn7V3O12(SO4)(OH)3", "space_group": "P6_3mc", "property": "spontaneous polarisation and its reversal", "method": {"name": "r²SCAN, by the Berry phase along a path from a relaxed non-polar structure, at 0 K", "program": "The DFT code, with our own scripts for that structure, the path, the branch and the barrier", "known_error": "No measurement tests this route's polarisation, but those of 22 ferroelectric phases were typically 28% from the measured ones in our tests."}, "notes": ["The polarisation by this route is the change from the reference, a non-polar structure halfway to the reversed crystal, on the one branch that the Berry phase follows over 12 points of a path from there to the crystal, which are interpolated and not relaxed. It is the charge that this route carries, and one that moves other atoms, or turns whole molecules, can give another size or the opposite sign.", "The reference was relaxed with its symmetry held, and is given with its own axes, origin and order of sites.", "The reference is the top of the path. Another route could be easier.", "References were sought only in the crystal's primitive cell. An antipolar order that needs a larger cell wasn't tried, and could lie far lower, even below the crystal.", "The remaining notes are on the crystal's structure and ground state.", "In our tests on thirteen oxides of pentavalent V, the gap in r²SCAN was from 13% narrower than the measured one to 30% wider, and more often wider."], "caution": "Some of these results are doubtful; see the notes after them.", "structure": {"cell": {"a": 12.736, "c": 5.167}, "sites": [["Zn", "2a", 0, 0, 0], ["Zn", "12d", 0.0791, 0.4254, 0.1825], ["V", "6c", 0.151, 0.849, 0.7075], ["H", "6c", 0.4362, 0.5638, 0.7956], ["S", "2b", "1/3", "2/3", 0.4263], ["O", "2b", "1/3", "2/3", 0.7067], ["O", "6c", 0.0743, 0.9257, 0.7498], ["O", "6c", 0.1916, 0.8084, 0.9961], ["O", "6c", 0.3965, 0.6035, 0.3221], ["O", "6c", 0.473, 0.527, 0.8981], ["O", "12d", 0.0674, 0.3468, 0.5277]], "relaxed_in": "r²SCAN", "starting_structure": "a calculated one from the Materials Project"}, "values": {"spontaneous_polarisation_μC_per_cm2": null, "switching_barrier_upper_bound_meV_per_atom": 349, "polar_well_depth_upper_bound_meV_per_atom": null, "ideal_switching_field_upper_bound_MV_per_cm": null, "polarisation_by_this_route_μC_per_cm2": 40.5, "its_components_along_the_axes_μC_per_cm2": {"c": -40.5}, "quanta_between_branches_μC_per_cm2": {"c": 11.4}, "shifts_along_the_polarisation_Å": {"Zn1": 0.21, "Zn2": 0.56, "V": 0.43, "H": -0.03, "S": -0.7, "O1": 0.43, "O2": 0.21, "O3": 0.1, "O4": -0.16, "O5": -0.56, "O6": 0.13}, "reference_band_gap_eV": 0.48, "reference_energy_above_the_crystal_meV_per_atom": 349, "reference_structure": {"space_group": "P6_322", "cell": {"a": 12.833, "c": 5.187}, "sites": [["Zn", "2a", 0, 0, 0], ["Zn", "12i", 0.0515, 0.4066, 0.2527], ["V", "6h", 0.8556, 0.7112, 0.25], ["H", "6h", 0.5715, 0.143, 0.25], ["S", "2c", "1/3", "2/3", 0.25], ["O", "2d", "1/3", "2/3", 0.75], ["O", "6g", 0.7213, 0, 0], ["O", "6h", 0.3992, 0.7984, 0.25], ["O", "6h", 0.5266, 0.0532, 0.25], ["O", "6h", 0.9309, 0.8618, 0.25], ["O", "12i", 0.1255, 0.3715, 0.9756]]}}, "ground_state": {"method": "r²SCAN", "program": "dft", "energy_above_hull_meV_per_atom": 0, "magnetic_order": "none"}, "notes_on_the_results": {"notes": ["The polarisation is given as this route's and not as the crystal's, since the route breaks covalent bonds of O and S, and so doesn't show that a field could reverse the crystal.", "The shifts of the crystal's sites run from the reference to the crystal, and are measured from the mean of the O atoms. The largest shift in any direction is 0.87 Å, of O.", "No switching field is given, since the polarisation, as interpolated over 8 even steps, grows only slowly along part of the path, or falls there.", "The path has a gap at every point that was calculated.", "Another reference, in space group P6_322, lies 432 meV per atom above the crystal. It gives no polarisation, since it has no gap, or one under 0.15 eV, in r²SCAN (whose gaps are usually too narrow).", "The reference lies so high that it says little of how firmly the crystal is polar, and no depth is given for the polar well."]}, "run_times": {"this_property": ["r²SCAN relaxation, 9 runs (66 atoms): from 14 s (16 k-points, 2 steps) to 1.8 min (12 k-points, 20 steps) on 16 vCPUs, summing to 7.5 min.", "r²SCAN single point with band energies, 2 runs (66 atoms, 54 k-points): 32 s (bands at 12 k-points) and 43 s (bands at 55 k-points) on 16 vCPUs (AMD EPYC).", "r²SCAN single point with Berry-phase polarisation, 2 runs (66 atoms, 20 k-points): 53 to 59 s each on 4 vCPUs (Intel Xeon).", "r²SCAN single point with Berry-phase polarisation, 13 runs (66 atoms, 20 k-points): 11 to 26 s each on 16 vCPUs, summing to 3.4 min.", "Together these used 3.4 vCPU-hours."]}}